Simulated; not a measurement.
{"series": "Core levels of the products of the adsorption of the monoaminosilanes on bare cubic TaN(100), distorted", "what_changes": "the amino group", "about": "These values are gathered from the members' own records, and the series may have further members that aren't given here. A pair of members is compared in the methods that have both. The methods disagree on it if two put it in opposite orders, each by more than any stated margin, and it's otherwise too close to tell if one is within that margin. Signs are counted likewise. A percentage is null where the mean size is within the margin. Agreement between methods doesn't show that they're right.", "quantities": [{"quantity": "Si 2p3/2 binding energy from the Fermi level, in eV", "methods_and_checks": ["Plane-wave PAW DFT in VASP 6.6.1, as the difference of total energies with and without a core hole, corrected on a surface for the hole's periodic images. Each functional takes the same structure, which r²SCAN+rVV10 in our DFT code relaxed, mostly from a learned potential's proposal. Each element's binding energies are tied to one measured line, so the functionals' agreement on their size shows little, and it's their changes between members that test them. The runs have a frozen core, and on our test molecules r²SCAN's 2p shifts of Al, Si, P and S were on average 6 to 7% larger than all-electron PySCF's, by up to 0.6 eV, and some metals' were off by as large a share or more. A small shift whose initial- and final-state parts nearly cancel can be off by a larger one. A member with unlike atoms of an element gives the sort that its note names. Unless the quantity names an element, that atom can be of another element from one member to the next, as the one that binds comes first. Outside metals each face has its own zero, its vacuum level, so a change of binding energy between faces includes that of their potentials, and spectra wouldn't show it as it stands. Members can differ in their site and coverage, and their own records have the known errors."], "members": [{"member": "SiH3(NiPr2)", "note": "2p3/2 of Si in C6H16NSi, bonded to 2 H and N, and to N and 3 Ta of the surface; its own record has a doubt; its sort is unchecked against measurements. Here the slab is probably too thin or too distorted, so Ta's lines may be off by 0.8 eV, which can be most of a shift, and others are less sure.", "r²SCAN": 100.65, "RPBE": 100.61, "PBEsol": 100.59}, {"member": "SiH3(NSi2H6)", "note": "2p3/2 of Si in SiH2, bonded to 2 H, and to N and 2 Ta of the surface; its own record has a doubt; its sort is unchecked against measurements. Here the slab is probably too thin or too distorted, so Ta's lines may be off by 0.8 eV, which can be most of a shift, and others are less sure.", "r²SCAN": 100.32, "RPBE": 100.32, "PBEsol": 100.33}], "agreement": {"margin": 0.1, "all methods": {"on_each_member's_sign": {"agree": 2, "disagree": 0}, "on_each_pair's_order": {"agree": 1, "disagree": 0}}, "RPBE against r²SCAN": {"on_each_member's_sign": {"agree": 2, "disagree": 0}, "on_each_pair's_order": {"agree": 1, "disagree": 0}, "mean_difference": -0.02, "mean_absolute_difference_as_percent_of_the_mean_size": 0.0, "mean_absolute_difference_in_changes_between_members_as_percent_of_their_mean_size": 12.1}, "PBEsol against r²SCAN": {"on_each_member's_sign": {"agree": 2, "disagree": 0}, "on_each_pair's_order": {"agree": 1, "disagree": 0}, "mean_difference": -0.025, "mean_absolute_difference_as_percent_of_the_mean_size": 0.0, "mean_absolute_difference_in_changes_between_members_as_percent_of_their_mean_size": 21.2}}}, {"quantity": "shift of the named atom's line from the free molecule's, in eV", "methods_and_checks": ["Plane-wave PAW DFT in VASP 6.6.1, as the difference of total energies with and without a core hole, corrected on a surface for the hole's periodic images. Each functional takes the same structure, which r²SCAN+rVV10 in our DFT code relaxed, mostly from a learned potential's proposal. Each element's binding energies are tied to one measured line, so the functionals' agreement on their size shows little, and it's their changes between members that test them. The runs have a frozen core, and on our test molecules r²SCAN's 2p shifts of Al, Si, P and S were on average 6 to 7% larger than all-electron PySCF's, by up to 0.6 eV, and some metals' were off by as large a share or more. A small shift whose initial- and final-state parts nearly cancel can be off by a larger one. A member with unlike atoms of an element gives the sort that its note names. Unless the quantity names an element, that atom can be of another element from one member to the next, as the one that binds comes first. Outside metals each face has its own zero, its vacuum level, so a change of binding energy between faces includes that of their potentials, and spectra wouldn't show it as it stands. Members can differ in their site and coverage, and their own records have the known errors."], "members": [{"member": "SiH3(NiPr2)", "note": "2p3/2 of Si in C6H16NSi, bonded to 2 H and N, and to N and 3 Ta of the surface; counted from free SiH3(NiPr2)'s Si bonded to 3 H and N; its own record has a doubt; its sort is unchecked against measurements. Here the slab is probably too thin or too distorted, so Ta's lines may be off by 0.8 eV, which can be most of a shift, and others are less sure.", "r²SCAN": -2.48, "RPBE": -2.56, "PBEsol": -2.31}, {"member": "SiH3(NSi2H6)", "note": "2p3/2 of Si in SiH2, bonded to 2 H, and to N and 2 Ta of the surface; counted from free SiH3(NSi2H6)'s Si bonded to 3 H and N; its own record has a doubt; its sort is unchecked against measurements. Here the slab is probably too thin or too distorted, so Ta's lines may be off by 0.8 eV, which can be most of a shift, and others are less sure.", "r²SCAN": -3.56, "RPBE": -3.58, "PBEsol": -3.28}], "agreement": {"margin": 0.1, "all methods": {"on_each_member's_sign": {"agree": 2, "disagree": 0}, "on_each_pair's_order": {"agree": 1, "disagree": 0}}, "RPBE against r²SCAN": {"on_each_member's_sign": {"agree": 2, "disagree": 0}, "on_each_pair's_order": {"agree": 1, "disagree": 0}, "mean_difference": -0.05, "mean_absolute_difference_as_percent_of_the_mean_size": 1.7, "mean_absolute_difference_in_changes_between_members_as_percent_of_their_mean_size": 5.6}, "PBEsol against r²SCAN": {"on_each_member's_sign": {"agree": 2, "disagree": 0}, "on_each_pair's_order": {"agree": 1, "disagree": 0}, "mean_difference": 0.225, "mean_absolute_difference_as_percent_of_the_mean_size": 7.5, "mean_absolute_difference_in_changes_between_members_as_percent_of_their_mean_size": 10.2}}}, {"quantity": "N 1s binding energy from the Fermi level, in eV", "methods_and_checks": ["Plane-wave PAW DFT in VASP 6.6.1, as the difference of total energies with and without a core hole, corrected on a surface for the hole's periodic images. Each functional takes the same structure, which r²SCAN+rVV10 in our DFT code relaxed, mostly from a learned potential's proposal. Each element's binding energies are tied to one measured line, so the functionals' agreement on their size shows little, and it's their changes between members that test them. The runs have a frozen core, and on our test molecules r²SCAN's 2p shifts of Al, Si, P and S were on average 6 to 7% larger than all-electron PySCF's, by up to 0.6 eV, and some metals' were off by as large a share or more. A small shift whose initial- and final-state parts nearly cancel can be off by a larger one. A member with unlike atoms of an element gives the sort that its note names. Unless the quantity names an element, that atom can be of another element from one member to the next, as the one that binds comes first. Outside metals each face has its own zero, its vacuum level, so a change of binding energy between faces includes that of their potentials, and spectra wouldn't show it as it stands. Members can differ in their site and coverage, and their own records have the known errors."], "members": [{"member": "SiH3(NiPr2)", "note": "1s of N in C6H16NSi, bonded to 2 C and Si, and to Ta of the surface; its own record has a doubt; its sort is unchecked against measurements. Here the slab is probably too thin or too distorted, so Ta's lines may be off by 0.8 eV, which can be most of a shift, and others are less sure.", "r²SCAN": 399.1, "RPBE": 399.1, "PBEsol": 399.18}, {"member": "SiH3(NSi2H6)", "note": "1s of N in H4NSi2, bonded to 2 Si, and to Ta of the surface; its own record has a doubt; its sort is unchecked against measurements. Here the slab is probably too thin or too distorted, so Ta's lines may be off by 0.8 eV, which can be most of a shift, and others are less sure.", "r²SCAN": 397.07, "RPBE": 397.08, "PBEsol": 397.23}], "agreement": {"margin": 0.1, "all methods": {"on_each_member's_sign": {"agree": 2, "disagree": 0}, "on_each_pair's_order": {"agree": 1, "disagree": 0}}, "RPBE against r²SCAN": {"on_each_member's_sign": {"agree": 2, "disagree": 0}, "on_each_pair's_order": {"agree": 1, "disagree": 0}, "mean_difference": 0.005, "mean_absolute_difference_as_percent_of_the_mean_size": 0.0, "mean_absolute_difference_in_changes_between_members_as_percent_of_their_mean_size": 0.5}, "PBEsol against r²SCAN": {"on_each_member's_sign": {"agree": 2, "disagree": 0}, "on_each_pair's_order": {"agree": 1, "disagree": 0}, "mean_difference": 0.12, "mean_absolute_difference_as_percent_of_the_mean_size": 0.0, "mean_absolute_difference_in_changes_between_members_as_percent_of_their_mean_size": 3.9}}}, {"quantity": "shift from the substrate's own line, of a surface atom that the species has changed, in eV", "methods_and_checks": ["Plane-wave PAW DFT in VASP 6.6.1, as the difference of total energies with and without a core hole, corrected on a surface for the hole's periodic images. Each functional takes the same structure, which r²SCAN+rVV10 in our DFT code relaxed, mostly from a learned potential's proposal. Each element's binding energies are tied to one measured line, so the functionals' agreement on their size shows little, and it's their changes between members that test them. The runs have a frozen core, and on our test molecules r²SCAN's 2p shifts of Al, Si, P and S were on average 6 to 7% larger than all-electron PySCF's, by up to 0.6 eV, and some metals' were off by as large a share or more. A small shift whose initial- and final-state parts nearly cancel can be off by a larger one. A member with unlike atoms of an element gives the sort that its note names. Unless the quantity names an element, that atom can be of another element from one member to the next, as the one that binds comes first. Outside metals each face has its own zero, its vacuum level, so a change of binding energy between faces includes that of their potentials, and spectra wouldn't show it as it stands. Members can differ in their site and coverage, and their own records have the known errors."], "members": [{"member": "SiH3(NiPr2)", "note": "4f7/2 of surface Ta bonded to 5 N, and to N and Si of the species; its own record has a doubt; its sort is unchecked against measurements. Here the slab is probably too thin or too distorted, so Ta's lines may be off by 0.8 eV, which can be most of a shift, and others are less sure.", "r²SCAN": -0.02, "RPBE": -0.08, "PBEsol": -0.09}, {"member": "SiH3(NSi2H6)", "note": "4f7/2 of surface Ta bonded to 4 N, and to N of the species; its own record has a doubt; its sort is unchecked against measurements. Here the slab is probably too thin or too distorted, so Ta's lines may be off by 0.8 eV, which can be most of a shift, and others are less sure.", "r²SCAN": -0.4, "RPBE": -0.44, "PBEsol": -0.45}], "agreement": {"margin": 0.1, "all methods": {"on_each_member's_sign": {"agree": 1, "disagree": 0, "too_close_to_tell": 1}, "on_each_pair's_order": {"agree": 1, "disagree": 0}}, "RPBE against r²SCAN": {"on_each_member's_sign": {"agree": 1, "disagree": 0, "too_close_to_tell": 1}, "on_each_pair's_order": {"agree": 1, "disagree": 0}, "mean_difference": -0.05, "mean_absolute_difference_as_percent_of_the_mean_size": 23.8, "mean_absolute_difference_in_changes_between_members_as_percent_of_their_mean_size": 5.3}, "PBEsol against r²SCAN": {"on_each_member's_sign": {"agree": 1, "disagree": 0, "too_close_to_tell": 1}, "on_each_pair's_order": {"agree": 1, "disagree": 0}, "mean_difference": -0.06, "mean_absolute_difference_as_percent_of_the_mean_size": 28.6, "mean_absolute_difference_in_changes_between_members_as_percent_of_their_mean_size": 5.3}}}]}